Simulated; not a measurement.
{"film": "amorphous Hf₂Si₂O₅N₂", "guest": "Y", "charge": "+3", "method": "Plane-wave PAW DFT in our DFT code, at Γ, in fixed periodic cells with one added atom of the guest. Many starts were proposed by a learned potential, and r²SCAN found every structure here, with a cutoff of 330 eV, coarse grids and a held total spin. Energies are single points at those structures, with a free spin and the program's search for lower electronic states, in r²SCAN, r²SCAN+rVV10 and PBEsol at 570 eV, and in HSE06 and DD-PBE0 at 510 eV. (The cutoffs are smooth, and the program's warnings quote their upper ends, 10% higher.) Another method may prefer another site, spin or path than r²SCAN's. DD-PBE0 is PBE0 with 1/ε∞ of exact exchange, here 0.27. A full shell with a wide gap was tested for a magnetic state only in r²SCAN. There is no spin–orbit coupling, and no thermal or zero-point term. A cell's highest filled and lowest empty Kohn–Sham levels are given where they lie at the guest, shifted for its images, which can put them outside the gap.", "cells": "The film is modelled by 6 periodic cells, with no surface, which were chosen from 12 for a low energy, a wide gap and few dangling bonds. First the learned potential PET-MAD-S 1.6 quenched them from the melt at a median rate of about 70 K/ps, with springs to keep hot anions from pairing. r²SCAN, in an earlier build of our DFT code, then aged each by keeping whichever of over 100 local disturbances lowered it, and r²SCAN+rVV10 relaxed it to zero stress. This record uses 2 of them.", "check_against_measurements": "This film and charge haven't been checked. In the method's main check, which it missed, singly charged ions' barriers in SiO₂ and As₂Se₃ were about a quarter too low. Six looser comparisons were from 56% too low to 31% too high, and four disputed or doubtful measurements were missed by factors of 2 to 9.", "known_errors": "Cells' barriers scatter by a median 21% of their mean. A missed chain leaves a barrier too high, and a missed site too low. Searched twice as hard from another seed, 11 barriers under 2.8 eV moved by a mean of 7% (37% at worst). Higher ones are usually too high: 11 moved by a mean of 12% (39% at worst), mostly downwards. The RPA, at r²SCAN's structures, differed from 113 full shells' barriers by a mean of 4%, and VASP's r²SCAN from 14 barriers by 1%. In cells four times as large, 9 barriers at charge +1 moved by a mean of 1.4%, and 3 other saddles weren't found again. Real films have rarer and deeper traps, and other defects, than a few small cells do.", "film_alone": {"atoms_in_a_cell": {"Hf": 20, "N": 20, "O": 50, "Si": 20}, "density_g_per_cm3": 6.31, "r²SCAN_permittivity_at_Γ_as_a_median_of_three_cells": {"static": 11.9, "optical": 3.76}, "gap_at_Γ_eV": {"r²SCAN": 3.48, "r²SCAN+rVV10": 3.44, "PBEsol": 3.03, "HSE06": 4.38, "DD-PBE0": 5.3}}, "definitions": "A cell's barrier is the highest top on the lowest chain of hops found that takes the guest from its lowest site to a site at least 10 Å away, and counts from the lowest site. The search, in r²SCAN, pulled the guest from the low sites in many directions, ran elastic bands between some of them, converged the saddles that mattered, and relaxed to both sides of each. The other methods were run only at the first site and r²SCAN's one or two highest tops, so they can miss their own highest. It's that atom's own barrier, with no field and no other defect. The charge is the whole cell's, and the barrier has no correction for its images. The film's strain energy is that of its atoms as they stand, with the guest taken away, over the untouched film. Its lasting change compares the last site with the first, each emptied and relaxed. Two of the film's atoms count as bonded up to 0.33 Å over their covalent radii's sum, unless both are Si, Ge, B or P and they share two or more N, O or C neighbours. A bond is listed as broken or made only if their distance also changes by over 0.5 Å, and a metal's contacts with metals, Si or Ge aren't listed.", "this_charge's_mean_energy_over_the_stablest_at_mid-gap_eV": {"r²SCAN": 0.0, "HSE06": 0.0}, "mean_barrier_eV": {"r²SCAN": 3.61, "r²SCAN+rVV10": 3.61, "PBEsol": 3.28, "HSE06": 3.59, "DD-PBE0": 3.63}, "methods_spread_percent_of_r²SCAN's": 10, "methods_agree_on_the_cells'_order": true, "rates": {"about": "log₁₀ of the rate a second of such a move, from each method's mean barrier, with an assumed prefactor of 10¹³ a second, no field, and the film and the charge unchanged. An error of 0.2 eV is 1.5 powers of ten at 400 °C.", "100 °C": {"r²SCAN": -35.8, "r²SCAN+rVV10": -35.8, "PBEsol": -31.3, "HSE06": -35.5, "DD-PBE0": -36.0, "r²SCAN's_slowest_and_fastest_cells": [-38.4, -33.1]}, "400 °C": {"r²SCAN": -14.0, "r²SCAN+rVV10": -14.0, "PBEsol": -11.6, "HSE06": -13.9, "DD-PBE0": -14.2, "r²SCAN's_slowest_and_fastest_cells": [-15.5, -12.6]}}, "by_cell": {"cell 1": {"search": "5 paths that a learned potential proposed, 426 pulls (27 of them drawing together atoms of the film that had lost a bond) and 10 bands met 180 sites and 49 converged saddles, in 17,928 force calls, of which the last 7,629 gained little or nothing.", "barrier_eV": {"r²SCAN": 3.8, "r²SCAN+rVV10": 3.78, "PBEsol": 3.4, "HSE06": 3.79, "DD-PBE0": 3.83}, "r²SCAN": {"lowest_site": {"film's_bonds_changed": {"broken": {"Hf–N": 1, "Si–N": 1}, "made": {"Hf–O": 1, "Si–N": 1}}, "neighbours_Å": "O 2.23, O 2.25, O 2.25, N 2.27, O 2.42, N 2.50, O 2.78", "guest's_Bader_charge_e": 2.21, "cell's_moment_μB": 0, "film's_strain_energy_eV": 4.23, "atoms_within_3.6_Å_of_the_guest_xyz": "O 2.15 0.08 0.58; O 0.46 2.18 0.30; O 0.03 -0.90 2.07; N 0.56 -1.54 -1.57; O -2.01 -1.27 -0.46; N -1.81 1.27 -1.17; O -1.39 1.24 2.06; Si 2.43 -1.47 1.15; Si -2.97 0.06 -0.78; Hf -1.55 2.79 0.47; Hf -0.94 -2.79 -1.37; Hf 2.17 2.16 1.27; N 1.48 -2.85 1.13; Si 1.40 -1.41 -3.00"}, "highest_top": {"distance_from_the_lowest_site_Å": 5.2, "film's_bonds_changed_since_then": {"broken": {"Hf–O": 2}, "made": {"Hf–O": 1, "Hf–N": 1, "Si–O": 1}}, "neighbours_Å": "O 2.16, N 2.20, O 2.37, O 2.53, O 2.65, O 2.65, N 2.70, O 3.01, O 3.01", "guest's_Bader_charge_e": 2.18, "cell's_moment_μB": 0, "film's_strain_energy_eV": 5.29, "atoms_within_3.6_Å_of_the_guest_xyz": "O 1.91 0.84 -0.54; N 0.64 1.28 1.67; O -0.65 -2.28 0.10; O 1.90 -1.16 1.21; O -0.64 -1.35 2.19; O -1.07 -1.12 -2.15; N 0.08 1.37 -2.33; Si 2.04 1.73 0.93; Si -2.12 -1.48 1.18; Si 1.77 1.22 -2.10; O -2.42 0.08 1.79; O -2.29 1.83 -0.71; O -2.85 -1.05 -0.29; Hf -2.30 0.48 -2.15; Si -1.00 -2.66 -1.52; Hf -0.02 0.38 3.27; Hf 1.00 -2.90 1.67"}, "hops": [{"top_eV": 3.0, "neighbours_at_the_top_Å": "N 2.11, O 2.15, N 2.34, O 2.36, O 2.45, O 2.94", "next_site_eV": 1.3, "neighbours_there_Å": "N 2.26, O 2.29, O 2.30, O 2.31, O 2.47, N 2.58, O 2.59, N 2.85, O 3.06", "guest_moves_Å": 3.3, "film's_largest_move_Å": 1.5, "lesser_sites_passed": 1}, {"top_eV": 3.8, "neighbours_at_the_top_Å": "O 2.16, N 2.20, O 2.37, O 2.53, O 2.65, O 2.65, N 2.70, O 3.01, O 3.01", "next_site_eV": 2.33, "neighbours_there_Å": "O 2.23, O 2.24, N 2.26, O 2.28, O 2.28, O 2.35, O 2.92", "guest_moves_Å": 2.9, "film's_largest_move_Å": 1.4}, {"top_eV": 3.42, "neighbours_at_the_top_Å": "O 2.17, O 2.20, O 2.26, O 2.30, N 2.52, O 2.53", "next_site_eV": 0.73, "neighbours_there_Å": "O 2.07, O 2.36, O 2.37, O 2.44, N 2.50, N 2.60, N 2.84", "guest_moves_Å": 3.4, "film's_largest_move_Å": 1.8, "lesser_sites_passed": 4}, {"top_eV": 3.34, "top_is": "the highest point of a pull or a band, as no saddle converged", "neighbours_at_the_top_Å": "O 2.04, O 2.14, O 2.28, N 2.35, N 2.77, N 3.16", "next_site_eV": -0.01, "neighbours_there_Å": "O 2.17, O 2.24, N 2.33, N 2.37, O 2.40, O 2.75, O 3.10", "guest_moves_Å": 2.9, "film's_largest_move_Å": 1.8}, {"top_eV": 1.7, "neighbours_at_the_top_Å": "O 2.08, O 2.10, O 2.29, N 2.46, O 2.85, N 2.97", "next_site_eV": 0.96, "neighbours_there_Å": "O 2.07, O 2.24, O 2.44, O 2.48, N 2.56, N 2.72, N 2.73", "guest_moves_Å": 2.8, "film's_largest_move_Å": 0.8, "lesser_sites_passed": 1}, {"top_eV": 3.14, "neighbours_at_the_top_Å": "O 2.13, O 2.13, O 2.20, O 2.41, O 2.42, O 2.89", "next_site_eV": 3.13, "neighbours_there_Å": "O 2.13, O 2.18, O 2.20, O 2.38, O 2.40, O 2.57", "guest_moves_Å": 2.7, "film's_largest_move_Å": 1.6, "lesser_sites_passed": 1}], "film's_bonds_changed_at_the_end": {"broken": {"Hf–O": 9, "Si–N": 1}, "made": {"Hf–O": 7, "Hf–N": 3, "Si–N": 1}}, "lasting_change_in_the_film_eV": 0.33}}, "cell 2": {"search": "11 paths that a learned potential proposed, 185 pulls and 16 bands met 97 sites and 33 converged saddles, in 9,452 force calls, of which the last 4,821 gained little or nothing.", "barrier_eV": {"r²SCAN": 3.41, "r²SCAN+rVV10": 3.44, "PBEsol": 3.16, "HSE06": 3.39, "DD-PBE0": 3.43}, "r²SCAN": {"lowest_site": {"film's_bonds_changed": {"broken": {"Hf–O": 2}, "made": {"Hf–O": 4}}, "neighbours_Å": "O 2.10, O 2.19, O 2.27, O 2.42, O 2.46, N 2.93", "guest's_Bader_charge_e": 2.25, "cell's_moment_μB": 0, "film's_strain_energy_eV": 4.43, "atoms_within_3.6_Å_of_the_guest_xyz": "O 1.77 0.92 -0.65; O -0.68 0.96 1.85; O -0.44 2.21 -0.31; O 1.71 -1.13 1.29; O -2.18 0.54 -1.00; N -0.89 -0.98 -2.62; Si -1.68 2.09 -1.31; Si -2.64 -0.74 -1.97; Hf 3.01 -0.48 -1.66; Hf -0.04 3.08 1.62; Hf 1.02 -2.98 1.60; N -2.46 -2.26 -1.21; O -0.01 -3.35 -1.27"}, "highest_top": {"distance_from_the_lowest_site_Å": 4.8, "film's_bonds_changed_since_then": {"broken": {"Hf–O": 4, "Si–O": 1}, "made": {"Hf–O": 3, "Si–O": 1}}, "neighbours_Å": "O 2.18, O 2.23, O 2.39, N 2.42, O 2.47, N 2.48, N 2.72", "guest's_Bader_charge_e": 2.16, "cell's_moment_μB": 0, "highest_filled_level": {"over_the_film's_valence_edge_eV": -0.68, "share_on_the_guest": 0.0}, "film's_strain_energy_eV": 7.0, "atoms_within_3.6_Å_of_the_guest_xyz": "O 0.33 -0.27 2.14; O -1.67 1.25 0.78; O 2.32 0.02 -0.54; N 1.27 1.84 0.93; O -0.59 2.09 -1.17; N -1.65 -1.58 0.97; N 1.43 -2.16 0.83; Si -0.26 -2.46 1.28; Si 1.08 1.09 2.48; Si 2.58 1.61 -0.09; Si 2.77 -1.49 -0.01; Hf -0.41 3.05 0.78; Hf -2.67 1.68 -1.14; O 1.37 -0.80 -3.08; Hf -3.10 -0.16 1.76"}, "hops": [{"top_eV": 3.36, "neighbours_at_the_top_Å": "O 1.96, O 2.33, O 2.38, O 2.39, N 2.67", "next_site_eV": 1.62, "neighbours_there_Å": "O 2.18, O 2.41, O 2.47, N 2.48, O 2.52, N 2.62, N 2.65", "guest_moves_Å": 3.5, "film's_largest_move_Å": 1.8, "lesser_sites_passed": 7}, {"top_eV": 3.41, "neighbours_at_the_top_Å": "O 2.18, O 2.23, O 2.39, N 2.42, O 2.47, N 2.48, N 2.72", "next_site_eV": 0.58, "neighbours_there_Å": "O 2.33, N 2.35, O 2.46, O 2.46, N 2.47, N 2.79, O 2.81", "guest_moves_Å": 2.7, "film's_largest_move_Å": 2.0, "lesser_sites_passed": 1}, {"top_eV": 1.96, "neighbours_at_the_top_Å": "N 2.23, O 2.30, N 2.46, N 2.66, N 2.73, O 3.10", "next_site_eV": 1.26, "neighbours_there_Å": "O 2.05, N 2.20, O 2.30, O 2.45, O 3.00, O 3.16", "guest_moves_Å": 3.0, "film's_largest_move_Å": 1.8, "lesser_sites_passed": 2}, {"top_eV": 2.43, "neighbours_at_the_top_Å": "O 2.04, O 2.18, N 2.29, O 2.36, O 2.68, N 2.78, O 3.09", "next_site_eV": 0.69, "neighbours_there_Å": "O 2.15, O 2.22, O 2.23, O 2.31, O 2.40, N 2.40, O 2.42", "guest_moves_Å": 4.2, "film's_largest_move_Å": 1.6, "lesser_sites_passed": 3}, {"top_eV": 2.79, "neighbours_at_the_top_Å": "O 2.10, O 2.16, O 2.30, O 2.46, O 2.75, N 2.84, O 3.05", "next_site_eV": 0.69, "neighbours_there_Å": "O 2.24, O 2.29, O 2.29, N 2.30, O 2.43, O 2.52, O 2.91, O 3.08", "guest_moves_Å": 3.0, "film's_largest_move_Å": 0.9}, {"top_eV": 2.06, "neighbours_at_the_top_Å": "O 2.22, O 2.25, N 2.25, O 2.26, N 2.67, O 2.70, O 3.16", "next_site_eV": 2.03, "neighbours_there_Å": "O 2.19, O 2.25, O 2.26, N 2.27, N 2.38, O 2.88", "guest_moves_Å": 2.5, "film's_largest_move_Å": 1.9, "lesser_sites_passed": 3}], "film's_bonds_changed_at_the_end": {"broken": {"Hf–O": 7, "Hf–N": 1}, "made": {"Hf–O": 9}}, "lasting_change_in_the_film_eV": 0.44}}}, "doubts": ["Some of these results are doubtful; see the notes after them."], "notes_on_the_results": {"doubts": ["In cell 2 the guest leaves the film damaged, so a lower way probably exists, which may be a collective one."]}, "run_times": ["further relaxations at one charge, in r²SCAN at the searches' cutoff, in our DFT code, 2 runs (111 atoms): 80 to 105 s each on one H100.", "a stretch of the search for hops, in r²SCAN at the searches' cutoff, in our DFT code, 4 runs (111 atoms): 400 to 1,784 s each on one H100.", "searches for saddles and their ends with a learned potential, and not DFT, 4 runs (111 atoms): 561 to 766 s each on one shared H100.", "saddles from proposed paths, in r²SCAN at the searches' cutoff, in our DFT code, 2 runs (111 atoms): 143 to 223 s each on one H100.", "single points in r²SCAN, with the search for lower states, in our DFT code, 8 runs (110 to 111 atoms): 256 to 785 s each on 8 vCPUs (AMD EPYC 9755).", "single points in r²SCAN, then r²SCAN+rVV10, then PBEsol, with the search for lower states, in our DFT code, 5 runs (111 atoms): 177 to 335 s each on 8 vCPUs (AMD EPYC 9755).", "single points in HSE06, then DD-PBE0, with the search for lower states, in our DFT code, 5 runs (111 atoms): 18 to 20 s each on one H100.", "relaxations of the film with the guest taken out, in r²SCAN at the searches' cutoff, in our DFT code, 2 runs (110 atoms): 623 to 998 s each on 4 vCPUs (AMD EPYC 9755).", "bands that could complete a lower chain, in r²SCAN at the searches' cutoff, in our DFT code (111 atoms): 46 s on one H100."]}